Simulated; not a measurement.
{"material": "Pm-3m TmMg(110) on R-3m B₁₃C₂(01-12)", "family": "joints between two conductors", "design": {"substrate": "B13C2", "film": "TmMg", "fit": 1}, "method": "One abrupt interface between two stoichiometric slabs in vacuum, at 0 K, with the film strained to the substrate. Indices are on the axes of each space group's standard setting. Each crystal was relaxed beforehand in r²SCAN+rVV10 in VASP. The learned potential PET-MAD ranked its faces and endings, and with D3 chose the arrangement, and but for magnetic metals and some other magnets set the film's thinning and inner displacements and each slab's far face, which DFT holds as they are. r²SCAN+rVV10 in our DFT code (PAW, 480 eV, dipole correction) relaxed up to 6 Å on each side of the interface, and the same atoms of each slab alone, for up to three pairs of endings. The values are those of the pair with the highest work of separation less the cost of its two cuts, which is the potential's less what the bare slabs gain in DFT.", "check_against_measurements": {"summary": "The works were compared with published values for 30 pairs. The 6 pairs of solid elements, whose values rest on estimated surface energies, were 0.27 J/m² off (root mean square), but the 24 of a metal on a carbide, nitride or boride, mostly measured as liquid drops and then raised by 28% (the median by which the solid metals' calculated surface energies exceed their liquids' measured surface tensions), were 1.3 J/m² too high on average, and their differences hardly beat predicting none (1.15 against 1.26 J/m²). The work functions of 41 faces, nearly all of elements, were 0.31 eV off, and 0.11 eV too low on average. Works between other compounds, and the distance, are unchecked. About a fifth of the library was added after this comparison: most of its magnets, ordered alloys and semimetals, every crystal of over 24 atoms, and those with Pr, Nd or a noble gas.", "properties": {"work of separation": {"bar": "missed, with an error in a change of 1.18 J/m², against a bar of 0.45 and 1.44 for predicting no change", "least_change_taken_as_resolved": "1.45 J/m²"}, "contact potential": {"bar": "missed, with an error in a change of 0.41 eV, against a bar of 0.30 and 0.82 for predicting no change", "least_change_taken_as_resolved": "0.45 eV"}}}, "known_limit": "Where our DFT code holds a lanthanide's 4f shell in the core, it uses pslibrary's PAW files with an added f projector. That projector was set by agreement with VASP, so a repeat in VASP isn't wholly independent.", "warnings": ["The 4f electrons of Tm are held in the core, as for a trivalent atom, by pslibrary's PAW files with an added f projector that was set by agreement with VASP.", "Nothing tests how far the two crystals would react in time, or whether this interface could be grown. Other faces, endings or oxygen contents can give very different values."], "substrate": {"formula": "B13C2", "space_group": "R-3m", "lattice_lengths_A": [5.644, 5.644, 12.078], "face": "(01-12)", "cells_in_the_ending": 1, "outer_planes_before_relaxing": "B₃, C at 0.6 Å, B₂ at 1.0 Å, B₃ at 1.5 Å", "on_the_relaxed_bare_face": "each element's outermost atom lies at a depth of 0.0 Å for B and 0.5 Å for C", "bare_work_function_eV": 5.19}, "film": {"formula": "TmMg", "space_group": "Pm-3m", "lattice_lengths_A": [3.736, 3.736, 3.736], "face": "(110)", "cells_in_the_ending": 1, "outer_planes_before_relaxing": "TmMg, TmMg at 2.6 Å", "on_the_relaxed_bare_face": "each element's outermost atom lies at a depth of 0.0 Å for Mg and 0.3 Å for Tm", "note": "The lattice lengths are the unstrained crystal's, and the bare levels the strained film's.", "bare_work_function_eV": 3.89}, "fit": "3 cells of TmMg(110) on 2 of B₁₃C₂(01-12), with [1-10] along [01-1-1], in 58.5 Å² and 120 atoms; the film is strained by +0.7% and −2.0% in the plane and −0.1% along its normal", "values": {"work_of_separation_J_per_m2": 4.25, "shortest_distance_across_A": 2.23, "contact_potential_eV": -1.29}, "standard_errors": {}, "definitions": {"work_of_separation_J_per_m2": "The energy to part the interface into two relaxed slabs, with the film still strained.", "shortest_distance_across_A": "The shortest distance between an atom of the substrate and one of the film.", "contact_potential_eV": "The film's work function less the substrate's, on the bare faces that join."}, "search": ["the learned potential PET-MAD, with D3's dispersion, relaxed 30 placings of 3 pairs of endings, and has a work of separation of 4.19 J/m² for this one", "B₁₃C₂ ends, before relaxing and in one cell of its face, in B₃, C at 0.6 Å, B₂ at 1.0 Å, B₃ at 1.5 Å", "TmMg ends, before relaxing and in one cell of its face, in TmMg, TmMg at 2.6 Å", "the potential has no spin, and was given Y in place of Tm"], "other_endings": ["in the same DFT with B₁₃C₂ ending in C, B₂ at 0.4 Å, B₃ at 0.9 Å, B₂ at 1.4 Å, which ranks 0.58 J/m² behind: contact potential −2.03 eV and work of separation 3.88 J/m², with a bare work function of 5.92 eV for B₁₃C₂ and Mg–C nearest across (its joined cell's furthest atom, of Tm, moved 0.87 Å)", "in the same DFT with B₁₃C₂ ending in B₃, B₃ at 1.2 Å, C at 1.6 Å, B₂ at 2.1 Å, which ranks 0.77 J/m² behind: contact potential −1.19 eV and work of separation 3.78 J/m², with a bare work function of 5.08 eV for B₁₃C₂ and Mg–B nearest across (its joined cell's furthest atom, of Tm, moved 0.65 Å)"], "bonding": "shortest distance across 2.23 Å (Mg–B, the film's atom first); contacts within 1.17 times their covalent radii and 0.7 Å of both atoms' shortest: Mg–B 15.4 per nm² at 2.23–2.59 Å, Tm–C 3.4 per nm² at 2.28 Å, Mg–C 3.4 per nm² at 2.38 Å, Tm–B 22.2 per nm² at 2.43–2.91 Å", "structure": {"cell_A": [[5.179, 0.0, 0.0], [0.0, 11.288, 0.0], [0.0, 0.0, 35.84]], "symbols": "B B B C B B B B B B B C B B B B B B C B B B B B B B C B B B B B B C B B B B B B B C B B B B B B C B B B B B B B C B B B B B B C B B B B B B B C B B B B B B C B B B B B B B C B B B Tm Mg Tm Mg Tm Mg Tm Mg Tm Mg Tm Mg Tm Mg Tm Mg Tm Mg Tm Mg Tm Mg Tm Mg Tm Mg Tm Mg Tm Mg", "substrate_atoms": 90, "positions_from_the_learned_potential_A": [[0.97, 2.83, 6.6], [2.36, 2.02, 6.85], [2.36, 3.63, 6.86], [0.19, 0.0, 7.25], [0.88, 1.35, 7.47], [0.88, 4.3, 7.47], [3.43, 2.82, 7.93], [4.1, 0.0, 7.85], [5.1, 2.82, 7.98], [2.42, 4.29, 8.46], [2.43, 1.35, 8.45], [3.1, 0.0, 8.89], [0.9, 3.72, 9.22], [0.9, 1.93, 9.21], [2.46, 2.82, 9.44], [3.9, 0.0, 10.27], [0.26, 4.73, 10.47], [0.26, 0.91, 10.47], [3.22, 2.82, 10.84], [3.93, 4.19, 11.28], [3.93, 1.45, 11.28], [1.23, 0.0, 11.69], [2.1, 2.82, 11.74], [2.98, 0.0, 11.8], [0.28, 1.45, 12.21], [0.28, 4.19, 12.21], [0.98, 2.82, 12.63], [3.95, 0.91, 13.02], [3.95, 4.73, 13.02], [0.32, 11.28, 13.22], [1.72, 2.82, 14.02], [3.26, 1.92, 14.27], [3.26, 3.72, 14.27], [1.06, 11.27, 14.65], [1.75, 1.37, 15.01], [1.75, 4.28, 15.01], [4.19, 2.82, 15.53], [5.12, 0.09, 15.56], [0.73, 2.82, 15.53], [3.22, 4.25, 16.0], [3.23, 1.39, 16.0], [3.98, 0.05, 16.42], [1.69, 3.72, 16.66], [1.69, 1.92, 16.66], [3.08, 2.82, 17.07], [0.97, 8.47, 6.6], [2.36, 7.66, 6.85], [2.36, 9.28, 6.86], [0.19, 5.65, 7.25], [0.88, 6.99, 7.47], [0.88, 9.94, 7.47], [3.43, 8.47, 7.93], [4.1, 5.65, 7.85], [5.1, 8.47, 7.98], [2.42, 9.94, 8.46], [2.43, 6.99, 8.45], [3.1, 5.65, 8.89], [0.9, 9.36, 9.22], [0.9, 7.57, 9.21], [2.46, 8.47, 9.44], [3.9, 5.65, 10.27], [0.26, 10.38, 10.47], [0.26, 6.56, 10.47], [3.22, 8.47, 10.84], [3.93, 9.83, 11.28], [3.93, 7.1, 11.28], [1.23, 5.64, 11.69], [2.1, 8.47, 11.74], [2.98, 5.64, 11.8], [0.28, 7.1, 12.21], [0.28, 9.83, 12.21], [1.0, 8.47, 12.67], [3.95, 6.55, 13.01], [3.95, 10.38, 13.01], [0.31, 5.65, 13.22], [1.78, 8.47, 14.08], [3.33, 7.56, 14.27], [3.33, 9.37, 14.27], [1.06, 5.66, 14.66], [1.82, 7.01, 15.1], [1.82, 9.92, 15.1], [4.34, 8.47, 15.49], [5.12, 5.56, 15.56], [0.88, 8.47, 15.62], [3.36, 9.93, 15.98], [3.36, 7.0, 15.98], [3.98, 5.59, 16.42], [1.93, 9.34, 16.82], [1.92, 7.6, 16.82], [3.43, 8.47, 17.0], [0.02, 6.58, 29.18], [2.61, 8.46, 29.24], [2.61, 6.58, 26.58], [0.03, 8.46, 26.55], [0.02, 6.58, 23.87], [2.61, 8.46, 23.87], [2.61, 6.51, 21.34], [0.02, 8.46, 21.12], [5.07, 6.74, 18.2], [2.44, 8.45, 19.01], [0.02, 10.34, 29.18], [2.61, 0.93, 29.24], [2.61, 10.34, 26.58], [0.03, 0.93, 26.55], [0.02, 10.34, 23.87], [2.61, 0.93, 23.87], [2.61, 10.41, 21.34], [0.03, 0.89, 21.0], [5.07, 10.17, 18.18], [2.59, 0.64, 18.34], [0.02, 2.81, 29.18], [2.61, 4.7, 29.24], [2.61, 2.82, 26.58], [0.03, 4.7, 26.55], [0.02, 2.81, 23.87], [2.61, 4.7, 23.87], [2.64, 2.81, 21.11], [0.03, 4.74, 21.0], [0.08, 2.82, 18.29], [2.6, 4.99, 18.34]], "relaxed_positions_A": [[0.97, 2.83, 6.6], [2.36, 2.02, 6.85], [2.36, 3.63, 6.86], [0.19, 0.0, 7.25], [0.88, 1.35, 7.47], [0.88, 4.3, 7.47], [3.43, 2.82, 7.93], [4.1, 0.0, 7.85], [5.1, 2.82, 7.98], [2.42, 4.29, 8.46], [2.43, 1.35, 8.45], [3.1, 0.0, 8.89], [0.9, 3.72, 9.22], [0.9, 1.93, 9.21], [2.46, 2.82, 9.44], [3.9, 0.0, 10.27], [0.26, 4.73, 10.47], [0.26, 0.91, 10.47], [3.22, 2.82, 10.84], [3.93, 4.19, 11.28], [3.93, 1.45, 11.28], [1.23, 0.0, 11.69], [2.1, 2.82, 11.74], [2.98, 0.0, 11.8], [0.28, 1.45, 12.21], [0.28, 4.19, 12.21], [0.98, 2.82, 12.64], [3.95, 0.91, 13.02], [3.95, 4.73, 13.02], [0.31, 11.28, 13.23], [1.73, 2.82, 14.03], [3.28, 1.91, 14.27], [3.28, 3.73, 14.27], [1.04, 11.27, 14.67], [1.76, 1.36, 15.03], [1.76, 4.28, 15.03], [4.22, 2.82, 15.53], [5.12, 0.08, 15.61], [0.76, 2.82, 15.55], [3.26, 4.26, 15.99], [3.26, 1.39, 15.99], [4.0, 0.05, 16.51], [1.74, 3.72, 16.69], [1.74, 1.92, 16.69], [3.15, 2.82, 17.08], [0.97, 8.47, 6.6], [2.36, 7.66, 6.85], [2.36, 9.28, 6.86], [0.19, 5.65, 7.25], [0.88, 6.99, 7.47], [0.88, 9.94, 7.47], [3.43, 8.47, 7.93], [4.1, 5.65, 7.85], [5.1, 8.47, 7.98], [2.42, 9.94, 8.46], [2.43, 6.99, 8.45], [3.1, 5.65, 8.89], [0.9, 9.36, 9.22], [0.9, 7.57, 9.21], [2.46, 8.47, 9.44], [3.9, 5.65, 10.27], [0.26, 10.38, 10.47], [0.26, 6.56, 10.47], [3.22, 8.47, 10.84], [3.93, 9.83, 11.28], [3.93, 7.1, 11.28], [1.23, 5.64, 11.69], [2.1, 8.47, 11.74], [2.98, 5.64, 11.8], [0.28, 7.1, 12.21], [0.28, 9.83, 12.21], [1.01, 8.47, 12.68], [3.94, 6.55, 13.01], [3.94, 10.38, 13.01], [0.3, 5.65, 13.23], [1.78, 8.47, 14.09], [3.34, 7.55, 14.28], [3.34, 9.38, 14.28], [1.04, 5.66, 14.67], [1.81, 7.0, 15.12], [1.81, 9.94, 15.12], [4.34, 8.47, 15.5], [5.12, 5.57, 15.61], [0.87, 8.47, 15.64], [3.36, 9.92, 16.0], [3.36, 7.01, 16.0], [3.99, 5.59, 16.51], [1.91, 9.34, 16.84], [1.91, 7.59, 16.84], [3.44, 8.47, 17.0], [0.05, 6.58, 29.11], [2.64, 8.47, 29.17], [2.64, 6.58, 26.51], [0.06, 8.47, 26.48], [0.05, 6.58, 23.8], [2.64, 8.46, 23.8], [2.63, 6.51, 21.34], [0.03, 8.46, 21.11], [5.05, 6.8, 18.14], [2.46, 8.46, 19.01], [0.05, 10.34, 29.11], [2.64, 0.94, 29.17], [2.64, 10.35, 26.51], [0.06, 0.94, 26.48], [0.05, 10.34, 23.8], [2.64, 0.94, 23.8], [2.63, 10.41, 21.34], [0.05, 0.89, 21.0], [5.05, 10.13, 18.14], [2.6, 0.63, 18.35], [0.05, 2.82, 29.11], [2.64, 4.7, 29.17], [2.64, 2.82, 26.51], [0.06, 4.7, 26.48], [0.05, 2.82, 23.8], [2.64, 4.7, 23.8], [2.66, 2.82, 21.04], [0.05, 4.75, 21.0], [0.11, 2.82, 18.24], [2.6, 5.01, 18.35]], "largest_force_eV_per_A": 0.047}, "run_times": ["structure search with the learned potential PET-MAD and D3 (120 atoms): 332 s on 16 vCPUs (AMD EPYC).", "r²SCAN+rVV10 relaxation of a slab in our DFT code, 7 runs (30 to 120 atoms): 83 to 676 s each on 16 vCPUs (Intel Xeon).", "r²SCAN+rVV10 single point of a slab in our DFT code, 7 runs (30 to 120 atoms): 58 to 195 s each on 16 vCPUs (Intel Xeon)."]}